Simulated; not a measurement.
{"formula": "La3CoSi3", "space_group": "C2/m", "property": "Bader charges", "method": {"name": "r²SCAN, with Bader's analysis of the density", "program": "our DFT code", "known_error": "In our tests on over 100 crystals, our DFT code's and VASP's mean charges of an element differed by 0.01 e in the median, and by about 0.3 e at most, in perchlorates, where our DFT code's match a calculation with all the electrons."}, "notes": ["Sites are numbered by element in the order of the structure's list, and are given only where an element's atoms differ by 0.05 e or more.", "A Bader charge is not an oxidation state: in a salt it's usually smaller, and in an alloy it also counts how the atoms share the space.", "Our own script averages the atoms' charges, and gives any maximum of the density on a bond between two like atoms of a non-metal or metalloid to those atoms.", "The remaining notes are on the crystal's structure and ground state.", "r²SCAN puts the magnetic metals Cr, Fe and Co too low in energy beside many of their compounds, so one that has been made can seem unstable, most of all where that element is among its competing phases.", "r²SCAN can give a metal moments that are too large, or that the real one lacks, and can choose the wrong order."], "caution": "Some of these results are doubtful; see the notes after them.", "values": {"mean_charges_e": null}, "structure": {"cell": {"a": 11.485, "b": 4.335, "c": 14.144, "beta": 111.78}, "sites": [["La", "4i", 0.0285, 0, 0.3862], ["La", "4i", 0.1055, 0, 0.9202], ["La", "4i", 0.2499, 0, 0.2262], ["Co", "4i", 0.2634, 0, 0.5902], ["Si", "4i", 0.3287, 0, 0.4528], ["Si", "4i", 0.4017, 0, 0.9234], ["Si", "4i", 0.4365, 0, 0.757]], "relaxed_in": "r²SCAN", "starting_structure": "a guess, made by putting other elements into a known structure and scaling its cell"}, "ground_state": {"method": "r²SCAN", "program": "our DFT code", "energy_above_hull_meV_per_atom": 64, "magnetic_order": "antiferromagnetic"}, "notes_on_the_results": {"notes": ["A run for this analysis departs from the ground state's: a moment differs by 0.19 μB. So one of the two isn't converged, or they are in different states. For that reason its figures, which follow, don't count as the crystal's values.", "Bader charges, in e, as each element's mean: La +1.25, Co −0.52 and Si −1.07.", "Where an element's atoms differ, their charges by site are: La1 +1.35, La2 +1.17, La3 +1.22, Si1 −0.75, Si2 −1.25 and Si3 −1.22.", "The atoms' regions have mean volumes, in Å³, of: La 24.6, Co 16.3 and Si 24.5."]}, "run_times": {"this_property": ["Our DFT code, r²SCAN single point with Bader charges (28 atoms, 144 k-points, spin-polarised): 4.2 min on 16 vCPUs (AMD EPYC)."]}}